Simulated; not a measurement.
{"formula": "CuAlGeSe4", "space_group": "I-4", "property": "surface energy and band edges", "of": {"face": "(1 0 1)", "terminations": ["Se, with Cu at 0.65 Å beneath it as cut", "Se, with Ge at 0.62 Å beneath it as cut"]}, "method": {"name": "r²SCAN on a slab", "program": "dft"}, "notes": ["The cut breaks 3.0 Cu–Se (2.43 Å) and 3.0 Ge–Se (2.39 Å) bonds per nm², for the two new faces together.", "The slab's two sides differ, so its energy and stress are their means, and any pair of numbers is in the order of the terminations.", "The slab is bare and stoichiometric. A learned potential (PET-OMat) chose its cut.", "The remaining notes are on the crystal's structure and ground state.", "r²SCAN puts Cu's and Ag's filled d levels too high, so such a compound's gap is typically 0.6 to 1.1 eV too narrow, and can close."], "caution": "Some of these results are doubtful; see the notes after them.", "structure": {"cell": {"a": 5.526, "c": 10.735}, "sites": [["Cu", "2a", 0, 0, 0], ["Al", "2c", 0, 0.5, 0.25], ["Ge", "2b", 0, 0, 0.5], ["Se", "8g", 0.2359, 0.2582, 0.6312]], "relaxed_in": "r²SCAN", "starting_structure": "a calculated one from the Materials Project", "slab": {"atoms": 35, "thickness_A": 24.6, "surface_cell": {"a": 5.53, "b": 6.64, "gamma": 114.6}}}, "values": {"mean_surface_energy_J_per_m2": null, "ionisation_energy_eV": null, "electron_affinity_eV": null}, "ground_state": {"method": "r²SCAN", "program": "dft", "energy_above_hull_meV_per_atom": 0, "magnetic_order": "none"}, "notes_on_the_results": {"notes": ["As cut, the slab has an electric field inside, from a polar cut or from charge that passes between its sides, and it wasn't relaxed. Another termination of this face needn't have one. Such a field tilts a slab's levels, and makes its energy depend on its thickness. So its figures are unreliable, and none is given as a value."], "on_the_method": {"known_error": "None applies, since it gives no value."}}, "run_times": {"this_property": ["The learned potential PET-OMat, first guess at the structure, which DFT may not use (7 atoms): 11 s on 4 vCPUs (AMD EPYC).", "The learned potential PET-OMat, screening and relaxations of candidate slabs, 4 runs (at most 128 atoms): from 73 s (1 face) to 7.3 min (14 faces) on 16 vCPUs, summing to 12 min.", "r²SCAN single point, 35 runs: from 17 s (42 atoms, 6 k-points, cell with vacuum) to 7.2 min (84 atoms, 35 k-points, cell with vacuum) on 16 vCPUs (AMD EPYC), summing to 56 min.", "r²SCAN single point, 7 runs: from 12 s (7 atoms, 112 k-points) to 26 s (14 atoms, 56 k-points) on 4 vCPUs (AMD EPYC), summing to 2.1 min.", "r²SCAN relaxation in a fixed cell, 7 runs (cell with vacuum): from 71 s (42 atoms, 6 k-points, 13 steps) to 4.2 min (84 atoms, 20 k-points, 5 steps) on 16 vCPUs (AMD EPYC), summing to 16 min.", "r²SCAN single point with band energies, 2 runs (cell with vacuum): 2.9 min (56 atoms, 18 k-points, bands at 22 k-points) and 4.5 min (84 atoms, 15 k-points, bands at 17 k-points) on 16 vCPUs (AMD EPYC).", "r²SCAN single point with band energies, 2 runs (7 atoms, bands at 1 k-point): 7 s (4×4×4 k-mesh) and 9 s (5×5×5 k-mesh) on 4 vCPUs (AMD EPYC).", "HSE06 single point with band energies (7 atoms, 5×5×5 k-mesh, bands at 4 k-points): 32 s on 16 vCPUs (AMD EPYC).", "HSE06 single point, 3 runs (6 k-points, cell with vacuum): from 2.8 min (42 atoms) to 8.7 min (56 atoms) on 16 vCPUs (AMD EPYC), summing to 19 min.", "Together these used 30 vCPU-hours.", "These runs were for 9 cuts of its faces together."]}}